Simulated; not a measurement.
{"formula": "CaWN3", "space_group": "C2/m", "property": "electric field gradients and quadrupole couplings", "method": {"name": "r²SCAN", "program": "dft", "known_error": "In our tests on 74 crystals, 83 quadrupole couplings of various elements lay typically 10% from the measured ones, and within 25% four times in five, though small ones can be far off."}, "notes": ["The gradients are for atoms at rest. Vzz is the tensor's principal value of largest size. A coupling is the size of eQVzz/h, for the isotope's tabulated quadrupole moment Q (Stone, IAEA, INDC(NDS)-0833, 2021). A site's number counts its element's sites in the structure's order.", "Spin–orbit coupling is left out, which can move the gradients at and beside W. In our tests it moved some heavy elements' by next to nothing, and Bi's in Bi₂Se₃ by over half.", "We haven't compared a gradient at W with measurement, so the known error doesn't cover it.", "The remaining notes are on the crystal's structure and ground state.", "The gap in r²SCAN is typically 20 to 30% too narrow, by our tests."], "structure": {"cell": {"a": 12.106, "b": 3.712, "c": 6.383, "beta": 103.8}, "sites": [["Ca", "4i", 0.1237, 0, 0.3334], ["W", "4i", 0.3516, 0, 0.1374], ["N", "4i", 0.178, 0, 0.981], ["N", "4i", 0.3449, 0, 0.4119], ["N", "4i", 0.4914, 0, 0.8851]], "relaxed_in": "r²SCAN", "starting_structure": "a calculated one from the Open Quantum Materials Database"}, "values": {"sites": {"Ca": {"Vzz_1e21_V_per_m2": 4.03, "asymmetry": 0.19, "isotope": "43Ca", "quadrupole_coupling_size_MHz": 3.97, "highest_NQR_line_MHz": 0.848}, "W": {"Vzz_1e21_V_per_m2": 29.5, "asymmetry": 0.27}, "N1": {"Vzz_1e21_V_per_m2": -0.86, "asymmetry": 0.78, "Vzz_axis": "at 68° to its shortest bond (to W)", "isotope": "14N", "quadrupole_coupling_size_MHz": 0.424, "highest_NQR_line_MHz": 0.401}, "N2": {"Vzz_1e21_V_per_m2": -3.37, "asymmetry": 0.56, "Vzz_axis": "towards a neighbouring W", "isotope": "14N", "quadrupole_coupling_size_MHz": 1.67, "highest_NQR_line_MHz": 1.48}, "N3": {"Vzz_1e21_V_per_m2": 7.25, "asymmetry": 0.63, "Vzz_axis": "along c (towards a neighbouring N)", "isotope": "14N", "quadrupole_coupling_size_MHz": 3.58, "highest_NQR_line_MHz": 3.25}}}, "ground_state": {"method": "r²SCAN", "program": "dft", "energy_above_hull_meV_per_atom": 72, "magnetic_order": "none"}, "notes_on_the_results": {"notes": ["By Löwdin's projections, N1's p orbital along the axis of Vzz holds 1.50 electrons, and the two across it 1.40 each on average; N2's p orbital along the axis of Vzz holds 1.40 electrons, and the two across it 1.36 each on average; N3's p orbital along the axis of Vzz holds 1.09 electrons, and the two across it 1.45 each on average. These counts move charge from anions to cations, so they compare only between sites with like neighbours, and to about 0.03 electron. In our tests such counts followed large changes of a gradient, but not always those of about 10%."]}, "run_times": {"this_property": ["r²SCAN single point with electric field gradients (10 atoms, 270 k-points): 15 s on 4 vCPUs (AMD EPYC).", "r²SCAN single point (10 atoms, 270 k-points): 18 s on 4 vCPUs (Intel Xeon).", "Together these used 2.2 vCPU-minutes."]}}